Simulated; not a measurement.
{"title": "A matched pair for the selective deposition of Mo: MoO₂Cl₂, with butanal as the inhibitor, on Mo(110) and on TiO₂", "precursor": "MoO₂Cl₂ [dichlorodioxomolybdenum]", "inhibitor": "butanal", "co-reactant": "H₂ [hydrogen]", "series": ["Selective deposition: MoO₂Cl₂ [dichlorodioxomolybdenum], after each inhibitor, on two surfaces. The first is bare Mo(110), and the second is amorphous TiO₂ with 4.1 OH per nm²", "Selective deposition: MoO₂Cl₂ [dichlorodioxomolybdenum], after butanal, on two surfaces. The first is bare Mo(110), and the second is each member in turn"], "method": "Plane-wave PAW DFT, on periodic slabs. Learned potentials quenched any glass and proposed the poses and paths, and r²SCAN+rVV10 refined the lowest, so it gives the structures, bond lengths and charges. The other functionals' energies are single points on those structures, with hybrids only where the slab has a gap. A lower pose or path may exist, and only a few sorts of first reaction were searched. On a layer those were up to three sorts at what is left of the surface, and one attack on the inhibitor.", "known_errors": "Such calculations failed our test of whether they predict a measured selectivity. A kinetic rule, which we fixed beforehand, turned their energies into a call of growth on one surface, on the other, or with no selectivity. It was right for 22 of 50 published cases (44%), where always saying “no selectivity” is right for 25. Of the 25 selective cases it got 6 and had 3 backwards, and it called 9 of the other 25 selective. Where all the functionals agreed it was right for 19 of 38. On 24 further cases it got 11, as does that same guess. This tests the slabs, the energies and that rule together, and says nothing of any one energy's accuracy. The simpler comparisons of rates that are given here weren't tested themselves, and neither they nor the methods' agreement should be read as a forecast of whether or where a film grows. Each surface is one small, ideal patch, which is taken to stay as it is. A rate is that of the most reactive site that was found, however scarce, so a face with few such sites can seem as reactive as one with many. Steps, grain boundaries, dirt, later reactions, the precursor's decomposition in the gas and the growth of nuclei are left out, so a ratio of first steps' rates isn't a film's selectivity. This method's transition states missed our check against measurements: r²SCAN+rVV10 put 18 of 19, mostly of small molecules on silicon and metals, lower against the gas than experiments do, and was off by 0.38 eV on average (76% of their mean size, or 3.7 decades in a rate at 250 °C), and rev-vdW-DF2 by 0.30 eV (59%). A second check judged r²SCAN+rVV10's mean errors by pass marks that we fixed beforehand. Its measurements are mostly of small molecules, and its desorptions mostly of weakly bound ones, near 200 K. The 55 free-energy barriers to desorption from metals were 22% off, mostly too high, which passes, but is no better than guessing one value for all (rev-vdW-DF2 was 30% off, mostly too low, and misses). Without Au and Ag r²SCAN+rVV10's error is 32%, which would miss. The 31 on bare oxides and graphite were 18% off, which passes (rev-vdW-DF2 was 29% off, and misses). The 20 prefactors of desorption were 1.5 decades off, mostly too high, which only just passes, but is no better than guessing one value for all. The 16 free-energy barriers to a first reaction on metals were 26% off, mostly too low, which misses (rev-vdW-DF2 was 26% off, mostly too low, and misses). The 14 free-energy barriers to a layer's decomposition on metals were 51% off, mostly too high, which misses, and is no better than guessing one value for all (rev-vdW-DF2 was 50% off, and misses). The worst was four times too high, in a perfect layer that left its fragments no free site, and 3 more layers gave no value. The 10 chances that a precursor reacts at a collision were 4.2 decades off, too high in 8, which misses, and is no better than guessing one value for all (rev-vdW-DF2 was 4.0 decades off, too high in 8, and misses). About half of those references are our estimates from the dose that saturates a face, whereas the calculation is for its best site. The 12 chances that H₂ or CH₄ reacts at a collision with a metal were 1.6 decades off, too high in 12, which passes (rev-vdW-DF2 was 1.0 decades off, too high in 10, and passes). The 43 full layers' densities were 27% off, which misses. On metals the outcome was right for 42 of 43 molecules that react on heating, and 18 of 27 that leave whole, which misses. Another 5 of its slowest cases hadn't ended. No rate was checked for a precursor of Mo, Ru or Hf, on a native oxide, or for any precursor on a layer.", "definitions": "Energies are electronic ones, in eV, with no zero-point term. A binding energy, a top and a reaction energy count from the surface and the molecule apart, and are negative where they lie lower. A reaction's top is its highest saddle, or what stands in for one, and its products may lie higher still. Its barrier is that top above the whole molecule's bound state, as it's given. No barrier was searched between that state and the gas or a path's start, so the desorption barrier is taken as the binding's size. A reaction's values are those of the site where its path was followed, and its product may lie lower at another. A table of the fastest reaction's rates takes each method's own fastest at each temperature. But on a layer each reaction's way in from the gas was followed too, and gives the top where it's the harder step. A layer's loss counts from the intact layer, with any co-reactant apart. It's that of one of the better-held molecules, so a weaker one may go sooner, and the last ones later. A method that has no value for it is given r²SCAN+rVV10's in the fates. Those and the uptakes are a freshly dosed layer's, before any co-reactant. A star marks what is bound to the surface, and ·H a molecule or ligand that has taken up a hydrogen.", "rates": {"about": "Rates are by transition-state theory, from each named method's energies on r²SCAN+rVV10's structures, with a value for each temperature. The spread is the range of the methods' logarithms. rev-vdW-DF2 and optB88-vdW are close kin, so their agreement shows little. Gases are ideal, with their translation, rigid rotation, symmetry number and spin. Calculated vibrations are r²SCAN+rVV10's harmonic ones, of the whole molecule and of the surface's light atoms that it engages. A small imaginary one counts as real, and any under 50 cm⁻¹ is raised to that. Vibrations from the clean face are r²SCAN+rVV10's harmonic ones for the same sort of state without the inhibitor, so they leave out any entropy that crowding takes. Estimated vibrations come from a rule of ours, which turns a gas's rigid motions into soft vibrations and is fitted to calculated ones, so their prefactors are only typical ones. On 919 calculated states, most of them outside that fit, it misses the free energy's thermal part by 12% on average (about 13-fold in a rate at 280 °C), and by far more with bulky ligands, so it's shifted to match a like calculated state where there is one. Every site is taken to cover 0.2 nm², to match the calculated one, to ignore its neighbours and to trap each molecule that strikes it while it's empty. Desorption follows from that by detailed balance. “At once” marks a constant over kT/h, about 10¹³ s⁻¹, where this theory fails and no spread is given. A reaction's rate is how fast an unreacted site is converted for good, if that were its only reaction. A product can fall back until its by-product leaves, or until a further step uses it up, which is assumed to take a second. Only the time that a site spends unreacted is counted, so a rate can exceed that step's. A reaction with no barrier, whose product lies below the bound molecule, is taken straight from the gas, with no wait as that molecule, so its rate is an upper limit. A layer's group that leaves as a molecule counts as lost only once it's in the gas. An H atom that splits off an arriving molecule on a metal is assumed not to return. The rate includes the wait for a molecule, so it can't exceed the collisions, and methods that all reach that limit may still differ on the barrier. Tunnelling, other conformers and a weakly bound molecule's free gliding are left out, so the spread isn't the whole error. These are single steps on an ideal face, and not rates of growth.", "celsius": [250, 400, 550], "pressures_Pa": {"precursor": 10, "inhibitor": 100, "co-reactant": 100}}, "surfaces": {"Mo(110)": {"is": "bare Mo(110)", "work_function_eV": {"r²SCAN+rVV10": 4.74}}, "TiO₂": {"is": "amorphous TiO₂ with 4.1 OH per nm²", "note": "This is one patch of 1.5 nm² of one glass, whose sites differ from each other and from other patches'. It has a hollow about 5 Å deep. In r²SCAN+rVV10 its three water molecules gain 1.35, 1.05 and 0.44 eV in turn, so the last is too weakly bound to stay even in moist air, and the second would probably desorb in a hot, dry reactor.", "slab's_band_edges_from_the_vacuum_eV": {"r²SCAN+rVV10": {"highest_filled": -7.82, "lowest_empty": -4.6}, "HSE06-D3(BJ)": {"highest_filled": -8.55, "lowest_empty": -4.15}}}}, "precursor_on_the_clean_surfaces": {"Mo(110)": {"cell": "1.12 nm², 64 atoms before the gas, 3×3 k-points and 540 eV", "doubts": ["Some of these results are doubtful; see the notes after them."], "whole_molecule": {"held_by": "4 bonds between its Mo and the face's Mo, 4 bonds between its O and the face's Mo and 5 bonds between its Cl and the face's Mo", "shortest_distances_Å": {"its Mo to the face's Mo": 2.39, "its O to the face's Mo": 1.91, "its Cl to the face's Mo": 2.51}, "its_most_stretched_bond": "Mo–Cl, by 27%", "bader_charge_of_the_bound_molecule_e": -2.42, "binding_energy_eV": {"r²SCAN+rVV10": -5.06, "rev-vdW-DF2": -4.54, "optB88-vdW": -4.52, "spread": "0.54 eV (11%)"}, "vibrations": "calculated", "desorption": {"log10_prefactor_per_second_at_400_C": 17.6, "log10_rate_constant_per_second": {"r²SCAN+rVV10": [-30.1, -19.5, -12.7], "rev-vdW-DF2": [-25.1, -15.5, -9.5], "optB88-vdW": [-24.9, -15.4, -9.4], "spread": [5.2, 4.1, 3.3]}}}, "fastest_reaction_by_r²SCAN+rVV10_at_400_C": {"equation": "MoO₂Cl₂ → MoO₂Cl* + Cl*", "doubts": ["Some of these results are doubtful; see the notes after them."], "sort": "scission of its Mo–Cl bond", "bader_charge_of_the_gas's_atoms_at_its_end_e": -2.71, "reaction_energy_eV": {"r²SCAN+rVV10": -5.98, "rev-vdW-DF2": -5.35, "optB88-vdW": -5.3, "spread": "0.68 eV (11%)"}, "vibrations": "calculated", "notes_on_the_results": {"doubts": ["No barrier was found on the path to its product, so its rate is an upper limit.", "Its reaction energy is that of a lower form of the product, to which no way was calculated."]}}, "other_reactions": [{"equation": "MoO₂Cl₂ → MoOCl* + O* + Cl*, in which further bonds part too", "doubts": ["Some of these results are doubtful; see the notes after them."], "r²SCAN+rVV10": {"reaction_energy_eV": -6.15}, "notes_on_the_results": {"doubts": ["Another proposed path, which might be lower, came to nothing in DFT.", "One of its bonds parts where no saddle was located, so its saddle is that of another stage.", "Bonds other than its own changed too, and the energies include that."]}}], "notes_on_the_results": {"doubts": ["The bound molecule has a bond far longer than in the gas (Mo–Cl, by 27%), so it's only loosely called whole.", "The single point of the bound molecule has a force of 0.18 eV/Å, where the run that made its structure had 0.02. That run had no spin, and the single point has moments."]}}, "TiO₂": {"doubts": ["Some of these results are doubtful; see the notes after them."], "whole_molecule": {"held_by": "1 bond between its O and the face's Ti and 1 bond between its Mo and the face's O", "shortest_distances_Å": {"its O to the face's Ti": 2.08, "its Mo to the face's O": 2.14}, "its_most_stretched_bond": "Mo–Cl, by 5%", "bader_charge_of_the_bound_molecule_e": -0.06, "binding_energy_eV": {"r²SCAN+rVV10": -1.39, "rev-vdW-DF2": -1.07, "optB88-vdW": -1.27, "HSE06-D3(BJ)": -1.42, "ωB97M-V": -1.32, "spread": "0.35 eV (25%)"}, "vibrations": "calculated", "desorption": {"log10_prefactor_per_second_at_400_C": 18.2, "log10_rate_constant_per_second": {"r²SCAN+rVV10": [6.3, 9.0, 10.6], "rev-vdW-DF2": [9.3, 11.3, 12.6], "optB88-vdW": [7.5, 9.9, 11.4], "HSE06-D3(BJ)": [5.9, 8.7, 10.4], "ωB97M-V": [7.0, 9.5, 11.1], "spread": [3.4, 2.6, 2.2]}}}, "fastest_reaction_by_r²SCAN+rVV10_at_400_C": {"equation": "O–H* + MoO₂Cl₂ → O–MoO₂Cl* + HCl", "doubts": ["Some of these results are doubtful; see the notes after them."], "sort": "exchange of its Cl with the face's O–H", "lengths_at_its_top_Å": {"O–H, parting": 1.35, "H–Cl, forming": 1.45, "Mo–O, forming": 2.04}, "reaction_energy_with_the_by_product_in_the_gas_eV": {"r²SCAN+rVV10": -0.6, "rev-vdW-DF2": -0.46, "optB88-vdW": -0.55, "HSE06-D3(BJ)": -0.85, "ωB97M-V": -0.67, "spread": "0.39 eV (65%)"}, "desorption_barrier_of_the_by_product_eV": {"r²SCAN+rVV10": 0.47, "rev-vdW-DF2": 0.38, "optB88-vdW": 0.49, "HSE06-D3(BJ)": 0.45, "ωB97M-V": 0.45, "spread": "0.11 eV (23%)"}, "vibrations": "calculated", "log10_prefactor_per_second_at_400_C": 13.6, "notes_on_the_results": {"doubts": ["One of its bonds parts where no saddle was located, so its saddle is that of another stage."]}}, "other_reactions": [{"equation": "MoO₂Cl₂ → MoO₂Cl* + Cl*", "r²SCAN+rVV10": {"reaction_energy_eV": -1.14}, "notes_on_the_results": {"doubts": ["At 400 °C its product mostly falls back."]}}, {"equation": "O–H* + MoO₂Cl₂ → O–MoOCl₂(OH)*", "r²SCAN+rVV10": {"reaction_energy_eV": -1.22}, "notes_on_the_results": {"doubts": ["At 400 °C its product mostly falls back.", "A path with a saddle 0.38 eV lower was passed over, for its poorer product or its other stages."]}}], "notes_on_the_results": {"doubts": ["D3's coefficients for Mo switch near these structures, by a step of about 0.09 eV for each such atom, so HSE06-D3(BJ)'s values are less sure."]}}}, "inhibitor_on_the_clean_surfaces": {"Mo(110)": {"cell": "1.12 nm², 64 atoms before the gas, 3×3 k-points and 540 eV", "whole_molecule": {"held_by": "2 bonds between its O and the face's Mo and 4 bonds between its C and the face's Mo", "shortest_distances_Å": {"its O to the face's Mo": 2.08, "its C to the face's Mo": 2.26}, "its_most_stretched_bond": "C–O, by 18%", "bader_charge_of_the_bound_molecule_e": -1.02, "binding_energy_eV": {"r²SCAN+rVV10": -2.6, "rev-vdW-DF2": -2.31, "optB88-vdW": -2.25, "spread": "0.35 eV (13%)"}, "vibrations": "calculated", "desorption": {"log10_prefactor_per_second_at_400_C": 18.4, "log10_rate_constant_per_second": {"r²SCAN+rVV10": [-6.2, -0.7, 2.7], "rev-vdW-DF2": [-3.4, 1.5, 4.5], "optB88-vdW": [-2.9, 1.9, 4.9], "spread": [3.3, 2.6, 2.2]}}}, "fastest_reaction_by_r²SCAN+rVV10_at_400_C": {"equation": "butanal → C₄H₇O* + H*, by C–H scission", "doubts": ["Some of these results are doubtful; see the notes after them."], "sort": "scission of one of its C–H bonds", "lengths_at_its_top_Å": {"C–H, parting": 1.58}, "bader_charge_of_the_gas's_atoms_at_its_end_e": -1.55, "vibrations": "calculated", "log10_prefactor_per_second_at_400_C": 13.2, "notes_on_the_results": {"doubts": ["By r²SCAN+rVV10 at 400 °C its H could return within a second, so its rate holds only if that H is carried off."]}}}}, "inhibitor_layers": {"Mo(110)": {"form": "a layer of C₄H₇O from butanal, held by O–Mo and C–Mo bonds (butanal → C₄H₇O* + ½ H₂)", "molecules_in_the_cell": 9, "molecules_per_nm2": 5.9, "height_Å": 5.9, "bonds_to_the_face": {"C–Mo": {"for_each_molecule": 2.0, "mean_Å": 2.39}, "O–Mo": {"for_each_molecule": 2.4, "mean_Å": 2.19}}, "share_of_the_face_hidden_from_above": 1.0, "widest_opening_from_above_Å": 0.3, "widest_opening_with_one_missing_Å": 0.4, "energy_of_adding_the_first_eV": {"r²SCAN+rVV10": -2.38, "rev-vdW-DF2": -2.19, "optB88-vdW": -2.13, "spread": "0.25 eV (11%)"}, "loss_by_H₂": {"equation": "C₄H₇O* + H₂ → butanal + H*", "doubts": ["Some of these results are doubtful; see the notes after them."], "reaction_energy_with_the_by_product_in_the_gas_eV": {"r²SCAN+rVV10": 0.95, "rev-vdW-DF2": 0.86, "optB88-vdW": 1.01, "spread": "0.15 eV (16%)"}, "vibrations": "calculated", "log10_rate_per_molecule_per_second": {"r²SCAN+rVV10": [-3.7, -1.8, -0.6], "rev-vdW-DF2": [-4.6, -2.5, -1.1], "optB88-vdW": [-3.6, -1.7, -0.5], "spread": [1.0, 0.8, 0.6]}, "notes_on_the_results": {"doubts": ["Its saddle is very loose, or another motion's.", "This is of H₂'s binding. No bound state of the whole molecule was found.", "The layer is crowded, in that its weakest molecule gains 1.8 eV less than a lone one in r²SCAN+rVV10. Any one molecule's loss can relieve that, so a fast loss may only thin the layer."]}}}, "TiO₂": {"no_layer": "No layer was built, since by r²SCAN+rVV10 the whole molecule leaves within a second even at 100 °C, and no reaction that was found would leave a lasting product within an hour at 1 kPa and up to 400 °C."}}, "precursor_on_a_full_layer": {"Mo(110)": {"cell": "1.54 nm², with 196 atoms in the slab and its layer, 2×2 k-points and a cutoff of 540 eV", "doubts": ["Some of these results are doubtful; see the notes after them."], "not_searched": ["The products of an attack at the O that anchors the inhibitor, with a ligand going to the face's Mo didn't keep their bonds as DFT relaxed them."], "whole_molecule": {"held_by": "the charge that it has traded with the surface, with no bond or hydrogen bond, going by distances", "shortest_distances_Å": {"its Mo to an inhibitor's C": 3.68}, "height_of_its_Mo_above_the_undisturbed_layer's_highest_heavy_atom_Å": 1.3, "bader_charge_of_the_bound_molecule_e": -0.43, "binding_energy_eV": {"r²SCAN+rVV10": -0.73, "rev-vdW-DF2": -0.62, "optB88-vdW": -0.78, "spread": "0.16 eV (22%)"}, "vibrations": "estimated", "desorption": {"log10_prefactor_per_second_at_400_C": 16.4, "log10_rate_constant_per_second": {"r²SCAN+rVV10": [10.7, 12.0, 12.8], "rev-vdW-DF2": [11.8, 12.9, "at once"], "optB88-vdW": [10.3, 11.7, 12.6], "spread": [1.5, 1.2, null]}}}, "notes_on_the_results": {"doubts": ["The whole precursor binds more strongly once it has entered between the inhibitors, which is listed as a reaction.", "The bound precursor is partly or wholly an ion, with no bond to the face or the layer. Such ions repel, so this binding holds only for about one to a cell, and doesn't show that they would fill the sites. No hybrid checked that transfer of charge, which semilocal functionals tend to overstate."]}}}, "precursor_on_a_layer_with_one_molecule_missing": {"Mo(110)": {"cell": "1.54 nm², with 184 atoms in the slab and its layer, 2×2 k-points and a cutoff of 540 eV", "doubts": ["Some of these results are doubtful; see the notes after them."], "not_searched": ["The products of an attack at the O that anchors the inhibitor, with a ligand going to the face's Mo didn't keep their bonds as DFT relaxed them."], "whole_molecule": {"held_by": "the charge that it has traded with the surface, with no bond or hydrogen bond, going by distances", "shortest_distances_Å": {"its Mo to an inhibitor's H": 3.01}, "height_of_its_Mo_above_the_undisturbed_layer's_highest_heavy_atom_Å": 0.4, "bader_charge_of_the_bound_molecule_e": -0.5, "binding_energy_eV": {"r²SCAN+rVV10": -0.82, "rev-vdW-DF2": -0.64, "optB88-vdW": -0.85, "spread": "0.21 eV (26%)"}, "vibrations": "estimated", "desorption": {"log10_prefactor_per_second_at_400_C": 16.4, "log10_rate_constant_per_second": {"r²SCAN+rVV10": [9.9, 11.4, 12.3], "rev-vdW-DF2": [11.7, 12.7, "at once"], "optB88-vdW": [9.6, 11.1, 12.1], "spread": [2.1, 1.6, null]}}}, "fastest_reaction_by_r²SCAN+rVV10_at_400_C": {"equation": "MoO₂Cl₂ → MoOCl₂* + O*", "doubts": ["Its way in between the inhibitors wasn't followed all the way from the gas, and may have a higher point.", "Some of these results are doubtful; see the notes after them."], "sort": "scission of its Mo–O bond", "lengths_at_its_top_Å": {"Mo–O, parting": 2.87}, "reaction_energy_eV": {"r²SCAN+rVV10": -3.26, "rev-vdW-DF2": -2.77, "optB88-vdW": -3.04, "spread": "0.49 eV (15%)"}, "vibrations": "estimated", "notes_on_the_results": {"doubts": ["The search moved inhibitors by up to 2.9 Å across the face, and the energies include that. No barrier to those moves was calculated, so the layer may block more than this shows."]}}, "notes_on_the_results": {"doubts": ["The bound precursor is partly or wholly an ion, with no bond to the face or the layer. Such ions repel, so this binding holds only for about one to a cell, and doesn't show that they would fill the sites. No hybrid checked that transfer of charge, which semilocal functionals tend to overstate."]}}}, "comparison": {"about": "These are calculated steps on ideal slabs, and no forecast of whether or where a film grows, even where the methods agree. A rule that we built on such steps called 22 of 50 published cases of selective deposition rightly (44%), where always saying “no selectivity” gets 25. What follows comes from the same states as the rates above. The precursor's uptake is how often an empty site gains it for at least a second. Where the bound molecule stays that long, every collision is assumed to count, less any that a calculated saddle before that state turns back. Otherwise it's the collisions times the chance of its likeliest reaction that leaves its central atom there. It has a range where a product can fall back or carry that atom off, or where the whole molecule, if it ignored its neighbours, would fill most sites but leaves within a second, as the further step that uses that state up takes a second or no time. Where r²SCAN+rVV10 has a by-product leave within that second, its calculated exit is the further step, and gives no range. By our own criterion the inhibitor stays where a lone molecule takes the layer's form within 100 s at 100 Pa, and then can't return to the gas within a second. A form that loses an H to a metal, or an acidic one to a bare metallic nitride's N or a metal's adsorbed O (whose hop to the metal is assumed), stays instead unless it's over 0.2 eV uphill in free energy, with that H adsorbed or gone as H₂ at 0.1 Pa, and always where we lack the H's energy. The layer is then taken to be complete, unless heat removes one of its molecules, or takes one over the top of a scission on a metal (other than a β hydrogen's), within a second, which may only thin it, and the precursor then has no rate. Nor has it where a form that wouldn't last crosses such a top, or loses one of two fragments other than H, sooner than it returns to the gas. Otherwise, where no form stays the surface is taken to be clean, though a few molecules may still break there, and where only another form does, whose layer wasn't calculated, the precursor has no rate. A layer is full by our own cut-off on what a further molecule gains, and a missing molecule's site is as it was before the inhibitor came. Further bonds, cross-links and reactions of a molecule's leftover ligands are left out, and only a few sorts of loss were searched. A form that has given off a by-product is assumed not to return, though on a hydroxylated oxide it might, by taking a neighbouring OH's proton.", "the_inhibitor's_fate": {"Mo(110)": {"note": "These leave out its decomposition, which has no calculated rate.", "r²SCAN+rVV10": ["stays unless it decomposes", "stays but may not fill its layer", "stays but may not fill its layer"], "rev-vdW-DF2": ["stays but may not fill its layer", "stays but may not fill its layer", "stays but may not fill its layer"], "optB88-vdW": ["stays but may not fill its layer", "stays but may not fill its layer", "stays but may not fill its layer"]}, "TiO₂": {"r²SCAN+rVV10": ["doesn't stay", "doesn't stay", "doesn't stay"], "rev-vdW-DF2": ["doesn't stay", "doesn't stay", "doesn't stay"], "optB88-vdW": ["doesn't stay", "doesn't stay", "doesn't stay"], "HSE06-D3(BJ)": ["doesn't stay", "doesn't stay", "doesn't stay"], "ωB97M-V": ["doesn't stay", "doesn't stay", "doesn't stay"]}}, "log10_of_the_precursor's_uptake_on_Mo(110)_over_that_on_TiO₂": {"without the inhibitor": {"r²SCAN+rVV10": [0.0, 0.0, 0.1], "rev-vdW-DF2": [0.0, 0.4, 1.1], "optB88-vdW": [0.0, 0.0, 0.3], "spread": [0.0, 0.4, 1.0]}}, "at_400_C": {"the inhibitor": "By r²SCAN+rVV10, on Mo(110) the inhibitor stays but may not fill its layer, and on TiO₂ it doesn't stay. On Mo(110) H₂ removes a better-held molecule of the layer in very roughly 10^2 s (C₄H₇O* + H₂ → butanal + H*, +0.9 eV), which may only thin it, as it's crowded. What that leaves can differ from the calculated gap. On Mo(110) the full layer's free energy is about 0.4 eV a cell above that of 6 of its 9 molecules, with its by-product at 0.1 Pa, so it may not fill. On Mo(110) no rate is given for the layer's loss by heat. On TiO₂ the inhibitor might stay by a reaction that was only partly calculated. The film's own surface is like Mo(110), so in this model further doses of the inhibitor would fare on the film as they do there.", "without the inhibitor": "By r²SCAN+rVV10, on Mo(110) the precursor binds by 5.1 eV and stays, and is assumed to be taken up at every collision, which is an upper limit, as any barrier on its way in is left out. On Mo(110) its bound state already has a bond far longer than in the gas, and so is partly reacted. On TiO₂ the precursor is taken up by reacting (O–H* + MoO₂Cl₂ → O–MoO₂Cl* + HCl), at about 10^4 s⁻¹. On TiO₂ part of that reaction's way has no calculated top, so the rate may be too high. Its calculated uptake is within tenfold on the two by all 3 methods. It's over 1 s⁻¹ on both by all 3 methods."}}, "run_times": {"about": "Measured hours of all the calculations that this pair draws on, most of which other records share. A card is a GPU.", "programs": ["dft", "dft", "PET-MAD-S 1.6.0", "simple-dftd3 1.7"], "r²SCAN+rVV10": {"core_hours": 1501.05, "card_hours": 0.29}, "rev-vdW-DF2": {"core_hours": 255.09}, "optB88-vdW": {"core_hours": 221.12}, "HSE06-D3(BJ)": {"core_hours": 0.16, "card_hours": 0.16}, "ωB97M-V": {"core_hours": 0.36, "card_hours": 0.33}, "searches, and other runs": {"core_hours": 640.45, "card_hours": 0.31}}}